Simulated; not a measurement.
{"formula": "Pt4B3", "space_group": "C2/c", "property": "surface energy and work function", "of": {"face": "(1 1 0)", "termination": "B, with Pt at 0.27 Å and Pt at 0.81 Å beneath it as cut"}, "method": {"name": "r²SCAN on a slab", "program": "dft", "known_error": "In our r²SCAN tests, work functions were 0.2 eV too low on average and up to 0.7 (37 faces of 16 crystals), and five elements' mean surface energies within 21% of measurement; compounds' are untested."}, "notes": ["The surface stress is rough: in our test on one face of a metal, it went from 0.8 to 1.9 N/m with the mesh and the thickness.", "The cut breaks 26.9 Pt–Pt (2.80 to 3.02 Å) and 21.5 Pt–B (2.16 to 2.24 Å) bonds per nm², for the two new faces together.", "The slab is bare and stoichiometric. A learned potential (PET-OMat) chose its cut and starting positions, from which r²SCAN relaxed it. A reconstruction may have been missed, and no other thickness was tried.", "The values leave out spin–orbit coupling."], "values": {"surface_energy_J_per_m2": 1.47, "work_function_eV": 5.24, "tensile_surface_stress_averaged_over_directions_N_per_m": 2.7, "outer_atoms_move_out_from_slab_middle_A": {"B": -0.49}}, "structure": {"cell": {"a": 9.61, "b": 5.443, "c": 6.741, "beta": 90.7}, "sites": [["Pt", "8f", 0.0223, 0.2488, 0.0342], ["Pt", "8f", 0.221, 0.3937, 0.711], ["B", "4e", 0, 0.5571, 0.25], ["B", "8f", 0.1622, 0.048, 0.5517]], "relaxed_in": "r²SCAN", "starting_structure": "a calculated one from the Open Quantum Materials Database", "slab": {"atoms": 42, "thickness_A": 14.2, "surface_cell": {"a": 5.52, "b": 6.74, "gamma": 90.6}}}, "ground_state": {"method": "r²SCAN", "program": "dft", "energy_above_hull_meV_per_atom": 63, "magnetic_order": "none"}, "notes_on_the_results": {"notes": ["Another cut of this face gives 1.57 J/m²."]}, "run_times": {"this_property": ["The learned potential PET-OMat, first guess at the structure, which DFT may not use (14 atoms): 12 s on 4 vCPUs (AMD EPYC).", "The learned potential PET-OMat, screening and relaxations of candidate slabs, 4 runs (at most 112 atoms): from 61 s (1 face) to 11 min (12 faces) on 16 vCPUs, summing to 16 min.", "r²SCAN relaxation in a fixed cell (42 atoms, 42 k-points, cell with vacuum, 8 steps): 8 s on one H100 GPU.", "r²SCAN relaxation in a fixed cell, 4 runs (cell with vacuum): from 56 s (56 atoms, 28 k-points, 7 steps) to 1.8 min (42 atoms, 42 k-points, 7 steps) on 16 vCPUs, summing to 5.5 min.", "r²SCAN single point, 8 runs: from 26 s (14 atoms, 10×10×10 k-mesh) to 2.5 min (42 atoms, 90 k-points, cell with vacuum) on 16 vCPUs, summing to 11 min.", "r²SCAN single point (14 atoms, 1,260 k-points): 4.4 min on 4 vCPUs (Intel Xeon Platinum 8124M).", "Together these used 9.0 vCPU-hours and 8 s of an H100.", "These runs were for 5 cuts of its faces together."]}}